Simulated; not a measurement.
{"formula": "EuSc2Te4", "space_group": "P2/m", "property": "Bader charges", "method": {"name": "r²SCAN+rVV10, with Bader's analysis of the density", "program": "our DFT code", "known_error": "In our tests on over 100 crystals, our DFT code's and VASP's mean charges of an element differed by 0.01 e in the median, and by about 0.3 e at most, in perchlorates, where our DFT code's match a calculation with all the electrons."}, "notes": ["Sites are numbered by element in the order of the structure's list, and are given only where an element's atoms differ by 0.05 e or more.", "A Bader charge is not an oxidation state: in a salt it's usually smaller, and in an alloy it also counts how the atoms share the space.", "Our own script averages the atoms' charges, and gives any maximum of the density on a bond between two like atoms of a non-metal or metalloid to those atoms.", "Electrons between the atoms, as in an electride, count as an atom's unless the density has a maximum there.", "The values leave out spin–orbit coupling.", "The remaining notes are on the crystal's structure and ground state.", "r²SCAN can make the volume of a compound of divalent Eu 5% too small."], "caution": "The crystal's structure or ground state is in some doubt; see the notes after the results.", "structure": {"cell": {"a": 7.205, "b": 4.237, "c": 7.737, "beta": 107.68}, "sites": [["Eu", "1a", 0, 0, 0], ["Sc", "1f", 0, 0.5, 0.5], ["Sc", "1g", 0.5, 0, 0.5], ["Te", "2m", 0.2452, 0, 0.7228], ["Te", "2n", 0.267, 0.5, 0.2725]], "relaxed_in": "r²SCAN+rVV10", "starting_structure": "a calculated one, made by putting other elements into a structure from the Materials Project or the Crystallography Open Database and relaxing it with the learned potential PET-OMat"}, "values": {"mean_charges_e": {"Eu": 1.42, "Sc": 1.7, "Te": -1.2}, "charges_of_unlike_sites_e": {"Te1": -1.17, "Te2": -1.23}, "mean_basin_volumes_Å3": {"Eu": 21.4, "Sc": 11.9, "Te": 44.8}}, "ground_state": {"method": "r²SCAN+rVV10", "program": "our DFT code", "energy_above_hull_meV_per_atom": 29, "magnetic_order": "ferromagnetic", "kind_of_order_is_decided_in_this_method": false}, "notes_on_the_results": {"notes": ["The remaining notes are on the crystal's structure and ground state.", "The crystal lies 29 meV per atom above another structure of this formula, one built by analogy in space group Pnma.", "The magnetic order is undecided, since the lowest states are too close to rank with confidence.", "r²SCAN puts europium's filled 4f states too high, which often closes a gap, and then makes its magnetic order unreliable. In that functional the crystal's electrons nearly fill whole bands, so the real one may well be a semiconductor.", "Spin–orbit coupling takes the ground state's density of states at the Fermi level from 0.17 to 0.65 per eV per atom. So large a change may come from a sharp peak, and is then unreliable.", "r²SCAN+rVV10 can choose the wrong magnetic order in a metal."]}, "run_times": {"this_property": ["Our DFT code, r²SCAN+rVV10 single point with Bader charges (7 atoms, 384 k-points, spin-polarised): 43 s on 16 vCPUs (Intel Xeon)."]}}